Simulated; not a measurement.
{"material": "amorphous HfSiO₄", "defect": "H in place of O", "method": "These results are calculated by density functional theory, in the hybrid HSE06 unless a key names another functional. The film is modelled by 6 periodic cells, with no surface, which were chosen from 8 for a low energy, a wide gap and few dangling bonds. First the learned potential PET-MAD-S 1.6 quenched them from the melt at about 70 K/ps, with springs to keep hot anions from pairing. r²SCAN then aged each by keeping whichever of over 100 local disturbances lowered it, and r²SCAN+rVV10 relaxed it to zero stress. Plain r²SCAN then relaxed its atoms once more. Each site is a random O atom of a cell. The film only relaxes about the defect, and isn't melted or annealed with it, so an impurity that was there during growth may be bonded otherwise. Our plane-wave PAW DFT code relaxed each charge at fixed volume and spin, first in r²SCAN (500 eV) from distorted starts and from the neighbouring charges' structures, and then in HSE06 (450 eV) from the best of those, at Γ. Spin–orbit coupling and zero-point motion are left out. Charged cells have Kumagai and Oba's correction, and vertical levels that of Gake et al., both in our own code, with the film's dielectric constants from perturbation theory in r²SCAN, at Γ in one to three of its cells.", "known_error": "In our tests, mostly on vacancies, H and main-group guests in oxides and nitrides, a site's thermodynamic level in HSE06 moved by 0.05 eV in VASP at the same structures (root mean square), by 0.2 in a cell four times as large, and by 0.2 with 60% more starts, which moved a mean of six sites by 0.1. Most hardly moved, and a few by 1 eV or more. Those starts moved HSE06's vertical levels by 0.4 eV, and formation energies in both HSE06 and r²SCAN by 0.2, apart from two sites in Si₃N₄. Where we compared them, HSE06's gaps of such cells lay from about 1.5 eV under measured ones (SiO₂ and AlN) to about 1 over (Nb₂O₅), so whether a level near an edge is in a real film's gap isn't settled.", "check_against_measurements": "In HSE06, eleven vertical levels in amorphous oxides were 0.9 eV from measured absorption, photoemission and detrapping energies (root mean square), which misses our bar of 0.6, though an absorption also has the attraction that these leave out. The error in a change was 1.2 eV, against 2.1 for predicting none. HSE06's thermodynamic levels in two silicate glasses failed against redox potentials in melts: under 80% of pairs were in order, and changes were worse than predicting none. A melt compensates each charge and these cells don't, and the errors follow the defect's charge, by about 1 eV for each unit.", "definitions": "A level is the Fermi level at which two relaxed charges are equal in energy, whatever barrier lies between them. A vertical level keeps the atoms of its first charge, and has no attraction between electron and hole. Each method's edges are its own highest filled and lowest empty levels of the same cell with nothing added. They can be tail states, and they and the film's own traps can lie on the miscoordinated atoms that a fast quench leaves. U is the level at which a charge gains an electron less that at which it loses one. It is given only at sites where every carrier is on or beside the defect, so its mean needn't be the difference of the mean levels. A carrier counts as spread if under about half of it lies in a sphere of 15 atoms' volume. So small a cell can't hold a shallow, hydrogen-like state. A state with no unpaired electron is spin-restricted. Each method has its own state of each charge, which is the lowest that it found, except that one with a spread carrier has to be 0.7 eV lower to count, and one with a carrier trapped elsewhere 0.5 eV. Charges that weren't tried can be lower, as the film itself can trap further carriers. A bond is any contact within 0.45 Å of the covalent radii's sum that no third atom bridges at over 80°. Formation energies have the Fermi level at the method's own valence edge, and exchange atoms with H₂ molecules and O₂ molecules. They leave out what the glass itself gained, where undoing the defect shows a gain. An atom's spin or share is that in its Voronoi cell.", "charges_tried": ["+1", "0", "−1"], "site": "1 of 6", "place_angstrom": [4.88, 3.63, 7.69], "bonds_of_the_O_that_was_there_in_r2scan": "Hf at 1.97, Hf at 2.10, Hf at 2.27 Å", "the_host_cells_atoms_by_number_of_bonds_in_r2scan": {"Hf": {"5": 2, "6": 12, "7": 2, "8": 2}, "O": {"2": 36, "3": 31, "4": 5}, "Si": {"4": 17, "5": 1}}, "structure_before_relaxing_made_from_the_r2scan_host": {"lattice_angstrom": [[11.572, 0.355, 0.356], [0.357, 11.033, -0.283], [0.352, -0.285, 11.253]], "positions_angstrom": {"Hf1": [3.25, 3.2, 6.67], "Hf2": [8.77, 5.44, 6.01], "Hf3": [0.59, 6.2, 6.61], "Hf4": [2.67, 8.62, 6.15], "Hf5": [2.84, 6.57, 9.41], "Hf6": [0.67, 9.71, -0.12], "Hf7": [3.5, 2.41, 3.36], "Hf8": [0.32, 1.63, 1.77], "Hf9": [6.57, 3.13, 6.55], "Hf10": [3.47, 0.75, 0.31], "Hf11": [0.49, 3.52, 4.79], "Hf12": [5.27, 6.72, 6.67], "Hf13": [10.59, 7.65, 10.1], "Hf14": [1.68, 0.74, 9.2], "Hf15": [11.48, 4.37, 10.07], "Hf16": [1.31, 0.48, 5.88], "Hf17": [6.05, 4.79, 9.26], "Hf18": [9.54, 1.51, 6.75], "O19": [0.95, 11.45, 3.17], "O20": [2.25, 2.2, 5.0], "O21": [1.36, 9.3, 1.7], "O22": [9.23, 7.22, 6.86], "O23": [10.44, 0.63, 1.52], "O24": [2.72, 4.37, 1.02], "O25": [3.57, 7.61, -0.39], "O26": [12.03, 2.6, 9.55], "O27": [6.79, 7.86, 6.3], "O28": [2.51, 6.87, 7.48], "O29": [1.27, 7.74, 10.05], "O30": [8.77, 8.81, 4.76], "O31": [7.35, 1.3, 6.93], "O32": [4.82, 6.25, 8.56], "O33": [0.79, 5.78, 1.98], "O34": [4.19, 7.6, 5.08], "O35": [7.98, 6.93, 1.69], "O36": [8.7, 7.55, 10.51], "O37": [-0.24, 2.93, 3.08], "O38": [8.14, 6.01, 4.29], "O39": [10.87, 5.4, 5.78], "O40": [4.35, 8.7, 7.47], "O41": [11.38, 2.32, 6.17], "O42": [5.96, 10.83, 7.88], "O43": [2.33, 1.64, 7.45], "O44": [1.59, -0.82, 7.57], "O45": [10.54, 9.04, 8.75], "O46": [7.94, 2.31, 10.97], "O47": [0.63, 8.27, 6.69], "O48": [7.37, 4.51, 2.29], "O49": [1.61, 0.21, 11.35], "O50": [9.88, 5.38, 2.55], "O51": [4.13, 5.16, 5.46], "O52": [1.75, 9.58, 4.54], "O53": [8.53, -0.8, 2.84], "O54": [9.13, 0.39, 5.13], "O55": [3.86, 10.68, 9.33], "O56": [8.26, 9.83, 7.06], "O57": [7.31, 3.33, 8.68], "O58": [2.26, 4.65, 9.83], "O59": [8.8, 3.46, 6.42], "O60": [4.78, 4.02, 10.45], "O61": [3.35, 6.24, 2.9], "O62": [3.01, 2.12, 10.37], "O63": [1.59, 4.37, 6.51], "O64": [11.44, 6.11, 8.83], "O65": [4.05, 9.95, 0.64], "O66": [9.31, 1.62, 8.73], "O67": [11.15, 5.99, 11.46], "O68": [11.04, 9.53, 3.81], "O69": [12.18, 10.65, 9.55], "O70": [4.76, 1.98, 5.74], "O71": [7.08, 1.96, 2.25], "O72": [11.33, 11.1, 6.94], "O73": [7.05, 5.64, 10.69], "O74": [2.15, 4.15, 3.54], "O75": [9.59, 4.01, 9.84], "O76": [5.38, 1.24, 0.36], "O77": [3.33, -0.32, 5.83], "O78": [6.33, 10.63, 5.29], "O79": [10.3, 9.41, 0.4], "O80": [6.86, 3.3, 4.59], "O81": [6.02, 8.14, 0.68], "O82": [4.99, 3.48, 2.77], "O83": [5.7, 8.91, 9.7], "O84": [4.37, 0.65, 3.6], "O85": [2.46, 1.77, 1.84], "O86": [7.9, 0.17, 0.53], "O87": [1.85, 6.72, 5.0], "O88": [11.48, 3.96, 0.87], "O89": [6.81, 5.27, 6.91], "Si90": [6.59, 3.31, 3.01], "Si91": [7.07, 10.86, 6.71], "Si92": [3.26, 3.67, 10.72], "Si93": [2.26, 5.2, 2.3], "Si94": [9.12, -0.37, 1.41], "Si95": [0.91, 9.81, 3.16], "Si96": [11.12, 5.43, 1.56], "Si97": [4.96, 9.76, 8.54], "Si98": [8.31, 8.41, 6.26], "Si99": [9.52, 10.05, 4.04], "Si100": [4.74, 8.7, -0.11], "Si101": [7.26, 7.19, 0.26], "Si102": [11.75, 9.94, 8.05], "Si103": [6.94, 1.49, 0.7], "Si104": [8.58, 2.77, 9.56], "Si105": [3.35, 6.29, 4.53], "Si106": [4.61, 0.39, 5.17], "Si107": [8.31, 5.74, 2.7], "H108": [4.88, 3.63, 7.69]}}, "gap_in_hse06_ev": 5.88, "gap_in_r2scan_ev": 4.72, "levels": [{"charges": "+1/0", "above_valence_edge_in_hse06_ev": 4.54, "below_conduction_edge_in_hse06_ev": 1.34, "above_valence_edge_in_r2scan_ev": 3.7, "notes_on_hse06": ["Here the spin changes on the atoms beside the H, and hardly on the H itself."]}, {"charges": "0/−1", "above_valence_edge_in_hse06_ev": 5.15, "below_conduction_edge_in_hse06_ev": 0.73, "above_valence_edge_in_r2scan_ev": 4.29, "notes_on_hse06": ["Here the spin changes on the atoms beside the H, and hardly on the H itself."]}], "vertical_levels": [{"from_charge": "+1", "to_charge": "0", "above_valence_edge_in_hse06_ev": 5.77, "below_conduction_edge_in_hse06_ev": 0.11}, {"from_charge": "0", "to_charge": "+1", "above_valence_edge_in_hse06_ev": 3.09, "below_conduction_edge_in_hse06_ev": 2.79}, {"from_charge": "0", "to_charge": "−1", "above_valence_edge_in_hse06_ev": 6.11, "below_conduction_edge_in_hse06_ev": -0.23, "notes_on_hse06": ["Here it lies within the conduction band."]}, {"from_charge": "−1", "to_charge": "0", "above_valence_edge_in_hse06_ev": 4.13, "below_conduction_edge_in_hse06_ev": 1.75}], "u_by_charge_in_hse06_ev": {"0": 0.61}, "states_in_hse06": [{"charge": "+1", "unpaired_electrons": 0, "lowest_of_the_charges_tried_at_fermi_levels": "below 4.54 eV", "formation_energy_in_hse06_ev": 1.03, "formation_energy_in_r2scan_ev": 2.03, "correction_included_in_hse06_ev": 0.1, "bonds_of_the_added_H": "Hf at 2.01, Hf at 2.11, Hf at 2.37 Å", "unpaired_electrons_tried_in_either_method": [0], "starts": {"HSE06": 1, "r²SCAN": 7}, "largest_force_ev_per_angstrom": 0.027, "relaxed_positions_of_atoms_that_moved_over_0.15_angstrom": {"Hf7": [3.53, 2.6, 3.2], "Hf16": [1.46, 0.52, 5.8], "O20": [2.38, 2.34, 4.96], "O33": [0.85, 5.84, 1.81], "O44": [1.77, -0.66, 7.45], "O45": [10.35, 9.02, 8.83], "O48": [7.57, 4.43, 2.31], "O50": [9.97, 5.51, 2.62], "O60": [4.71, 3.99, 10.19], "O69": [12.24, 10.53, 9.47], "O70": [4.87, 2.05, 5.97], "O77": [3.39, -0.16, 5.62], "O82": [5.08, 3.65, 2.71], "O84": [4.58, 1.0, 3.62], "Si102": [11.51, 9.89, 8.11], "Si106": [4.72, 0.56, 5.16], "H108": [4.93, 3.74, 7.58]}}, {"charge": "0", "unpaired_electrons": 1, "carriers": "on or beside the defect", "lowest_of_the_charges_tried_at_fermi_levels": "above 4.54 eV and below 5.15 eV", "formation_energy_in_hse06_ev": 5.56, "formation_energy_in_r2scan_ev": 5.73, "bonds_of_the_added_H": "Hf at 2.04, Hf at 2.06, Hf at 2.38 Å", "atoms_with_most_spin": [{"atom": "Hf1", "spin": 0.51, "from_the_added_atom_angstrom": 2.0, "bonds": "O at 2.03, H at 2.04, O at 2.12, O at 2.14, O at 2.19, O at 2.35 Å"}, {"atom": "Hf7", "spin": 0.14, "from_the_added_atom_angstrom": 4.6, "bonds": "O at 1.95, O at 1.97, O at 1.99, O at 2.10, O at 2.18 Å"}], "unpaired_electrons_tried_in_either_method": [1], "starts": {"HSE06": 1, "r²SCAN": 9}, "largest_force_ev_per_angstrom": 0.027, "relaxed_positions_of_atoms_that_moved_over_0.15_angstrom": {"Hf1": [3.27, 3.27, 6.47], "O33": [0.87, 5.83, 1.86], "O48": [7.52, 4.44, 2.34], "O50": [9.95, 5.52, 2.58], "O60": [4.74, 3.99, 10.21], "O70": [4.86, 1.89, 6.09], "O84": [4.47, 0.83, 3.76], "H108": [4.94, 3.74, 7.53]}}, {"charge": "−1", "unpaired_electrons": 0, "carriers": "on or beside the defect", "lowest_of_the_charges_tried_at_fermi_levels": "above 5.15 eV", "formation_energy_in_hse06_ev": 10.71, "formation_energy_in_r2scan_ev": 10.02, "correction_included_in_hse06_ev": 0.17, "bonds_of_the_added_H": "Hf at 2.02, Hf at 2.07, Hf at 2.39 Å", "other_minima": [{"uncorrected_energy_over_this_in_hse06_ev": 0.19, "unpaired_electrons": 2, "carriers": "some trapped elsewhere in the film"}], "unpaired_electrons_tried_in_either_method": [0, 2], "starts": {"HSE06": 2, "r²SCAN": 14}, "largest_force_ev_per_angstrom": 0.045, "relaxed_positions_of_atoms_that_moved_over_0.15_angstrom": {"Hf1": [3.34, 3.28, 6.29], "Hf7": [3.62, 2.61, 3.39], "O19": [0.76, 11.42, 3.12], "O20": [2.08, 2.11, 4.84], "O24": [2.9, 4.4, 0.97], "O33": [0.92, 5.91, 1.77], "O48": [7.7, 4.36, 2.38], "O50": [10.02, 5.65, 2.6], "O60": [4.73, 3.99, 10.16], "O63": [1.61, 4.42, 6.3], "O70": [4.91, 1.83, 6.21], "O74": [2.07, 4.2, 3.42], "O82": [5.14, 3.64, 2.68], "O84": [4.54, 0.91, 3.8], "Si106": [4.66, 0.42, 5.32], "H108": [4.96, 3.79, 7.46]}}]}